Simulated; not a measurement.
{"formula": "Ag3MnF8", "space_group": "C222", "property": "magnetocrystalline anisotropy and orbital moments", "method": {"name": "r²SCAN with spin–orbit coupling, by second variation with a local stand-in for r²SCAN's exchange–correlation kernel in the spins' response", "program": "dft", "known_error": "On 20 ferromagnetic metals in our tests, given their measured structures and orders, it had the measured easy direction for 15 and the anisotropy constant within a factor of two for 10, but another order can reverse its sign."}, "notes": ["The finest k-mesh has 2,400 points, with 116 empty bands and a smearing of 0.1 eV.", "An element's sites are numbered as they come in the structure.", "The remaining notes are on the crystal's structure and ground state.", "r²SCAN+U can choose the wrong magnetic order, or give one to a crystal that really has none."], "caution": "Some of these results are doubtful; see the notes after them.", "values": {"anisotropy_constant_MJ_per_m3": null}, "structure": {"cell": {"a": 5.555, "b": 10.588, "c": 6.802}, "sites": [["Ag", "2a", 0, 0, 0], ["Ag", "4k", 0.25, 0.25, 0.7555], ["Mn", "2d", 0, 0, 0.5], ["F", "4g", 0, 0.2033, 0], ["F", "4h", 0, 0.174, 0.5], ["F", "8l", 0.2271, 0.0059, 0.6901]], "relaxed_in": "r²SCAN+U (U = 1.7 eV on Mn)", "starting_structure": "a calculated one from the Alexandria database"}, "ground_state": {"method": "r²SCAN+U", "program": "dft", "energy_above_hull_meV_per_atom": 75, "magnetic_order": "ferrimagnetic"}, "notes_on_the_results": {"notes": ["None of the figures below is given as a value, since it is an oxide or a halide that comes out as a metal, which is often false and then spoils the anisotropy.", "Spin–orbit coupling is added to the collinear state by second variation. In r²SCAN the spin moments within atomic spheres are Ag1 −0.25, Ag2 −0.19, Mn 2.44, F1 −0.12 μB. This calculation leaves out the U, so its moments and gap differ from the ground state's. The net spin moment gives μ₀M = 0.12 T.", "The easiest direction comes out as c. Spins along a cost 0.173 meV per magnetic atom more, and along b, the hardest, 0.995. The barrier between the first two is K = 0.138 MJ/m³, to within about 0.162 from the k-points and their smearing.", "Orbital moments within atomic spheres, in second variation, with the spins along c and then along a, and positive where parallel to the atom's spin: Ag1 0.078 and 0.116; Ag2 0.034 and 0.047; Mn −0.016 and −0.019; F1 −0.011 and −0.014; F2 −0.001 and −0.002 μB.", "The remaining notes are on the crystal's structure and ground state.", "The crystal lies 75 meV per atom above another structure of this formula, one built by analogy with a form of Cd₃MnF₈, in space group R-3.", "The crystal comes out as a metal with its U, which suits insulators: a U favours moments, and an order of charges or orbitals that would open a gap can be missed."]}, "run_times": {"this_property": ["r²SCAN single point with force-theorem magnetic anisotropy, 2 runs (12 atoms, 300 k-points, spin-polarised): 95 s and 4.8 min (2,400-point k-mesh for the non-self-consistent bands) on 16 vCPUs (AMD EPYC).", "pymatgen, Ewald sums of magnetic dipoles: 1 s on 4 vCPUs (AMD EPYC).", "Together these used 1.7 vCPU-hours."]}}